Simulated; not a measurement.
{"material": "amorphous SiO₂/largely crystalline HfO₂ with an oxide layer of 75% Th and 25% B", "family": "dipole layers between amorphous silica and largely crystalline hafnia", "design": {"dopant": "B", "codopant": "Th", "share": 75}, "added_cations_1e14_per_cm2": {"B": 1.81, "Th": 5.44}, "method": "Learned potentials made this structure. NEP89 quenched the two films, and PET-MAD relaxed them, and then, with every mass set to 25 u, melted the middle of the stack at 5000 K, held it at 3200 K for 4.5 ps, cooled it to 1400 K in 9 ps and then to 100 K, and relaxed it. r²SCAN at 500 eV (PAW, Γ point, dipole correction) then relaxed it for up to 12 steps, towards 0.12 eV/Å. Atoms tagged 0 stayed where the potentials put them, and those tagged 2 moved as one body. The undoped stacks' and crystalline oxides' values were calculated beforehand in the DFT code, with the same PAW files. A threshold shift is the vacuum step of a blank, which is the same stack with a layer of HfO₂, less this stack's.", "check_against_measurements": "This method missed its check: for six elements, differences between mean shifts were 0.32 V off, where 0.25 was allowed and predicting no change gives 0.44. That supports a large change's direction, and not its size. The other quantities are unchecked. No measured shift was compared for B. No measured shift was compared for Th.", "limits": "There is no silicon channel, gate metal or fixed charge, and the layer was put at the interface by hand. The potentials have no explicit long-range electrostatics. PET-MAD's energies favour large dipoles more than r²SCAN's do, so it probably exaggerates differences between layers. The slab's free faces can set its gap. The melt's height is fixed by an assumed volume for each oxide, which the added thickness mostly repeats.", "note": "This is one small glass. Its step scatters from glass to glass by 0.6 to 1.2 V, depending on the layer, so only the mean of many is a prediction. A state's shares are as the DFT code divides it among the atoms, and another division would give other shares.", "zero_of_the_shifts": "The blank only adds HfO₂ to HfO₂, which should shift nothing, yet its vacuum step lies 0.26 ± 0.05 V from that of the stack with no layer, for an unknown cause. So the zero of these shifts is unsure by about that much, and those from the blank were mostly more negative than the measured ones.", "threshold_shift_of_all_cells_V": {"mean": -0.376, "standard_error": 0.064, "cells": 128, "mean_from_the_stack_with_no_layer": -0.111}, "r2SCAN": {"vacuum_step_hafnia_less_silica_eV": -1.768, "slab_gap_eV": 3.539, "highest_filled_state_shares": {"O": 0.91, "Si": 0.01, "Hf": 0.01, "B": 0.0, "Th": 0.06}, "lowest_empty_state_shares": {"O": 0.43, "Si": 0.0, "Hf": 0.56, "B": 0.0, "Th": 0.01}, "threshold_shift_V": 1.034, "largest_force_left_eV_per_angstrom": 0.33, "dopants": {"B": {"effective_coordination_number": 2.99, "oxygen_bond_angstrom": 1.371, "share_of_its_oxygens_on_Si": 0.33, "share_of_its_oxygens_on_Hf": 0.33}, "Th": {"effective_coordination_number": 5.26, "oxygen_bond_angstrom": 2.324, "share_of_its_oxygens_on_Si": 0.29, "share_of_its_oxygens_on_Hf": 0.5}}, "Si_O_Si_bridges": 44, "oxygens_on_one_Si": 8, "O_O_bonds": 0}, "structure_from_the_learned_potentials": {"cell_angstrom": [10.5, 10.5, 29.0], "elements": "O O Si O O O O O O O Si O O O Si Si O O Si Si O O Si Si O O Si O Si Si O Si Si Si Si Si O Si Si O Si O Si O O O O O Si O O O O O O Si O O O O O O O Si O O Si O O O O O O Hf Hf Hf O O O Hf O O O O O Hf O O O Hf Hf Hf O O O Hf O O O O O Hf O O O O O O O Hf O O O O Hf O Hf O O Hf Hf O O O Hf O O O O O Hf O Hf Hf Hf Hf O Hf O O O Hf O Hf O O B Th O Th B Th O Th O O O O Th O O O O O Th O O", "tags": "10100010110100101111011010000011100011111111101011110000100000100001011122112221211122111112122221211212212122121111121221112222222111121112222111111111111111111111111", "positions_angstrom": [[8.482, 8.88, 9.878], [10.096, 2.97, 5.939], [1.165, 9.562, 11.042], [10.276, 7.886, 8.062], [8.275, 9.634, 7.419], [0.673, 5.413, 7.18], [8.424, 5.121, 10.098], [6.567, 9.819, 5.274], [3.466, 6.487, 10.906], [1.063, 0.478, 11.807], [7.968, 6.648, 6.288], [9.325, 4.171, 16.615], [10.433, 0.871, 7.483], [6.603, 4.826, 8.28], [6.358, 7.217, 11.898], [10.237, 1.318, 5.928], [7.613, 4.029, 12.786], [8.226, 5.865, 14.68], [6.928, 3.121, 11.621], [2.261, 5.479, 10.522], [8.426, 7.992, 5.432], [3.567, 2.276, 11.102], [7.098, 5.086, 13.902], [3.906, 7.888, 7.838], [1.737, 4.974, 11.974], [9.047, 0.356, 5.304], [1.273, 0.52, 8.314], [5.052, 3.951, 6.458], [8.095, 9.594, 5.806], [8.754, 8.41, 8.37], [4.411, 6.941, 16.793], [3.842, 8.06, 10.853], [3.163, 2.683, 9.597], [2.573, 0.771, 5.774], [4.541, 2.48, 6.909], [5.128, 10.182, 5.939], [2.609, 8.939, 11.429], [0.61, 3.882, 12.424], [8.859, 8.852, 11.467], [6.043, 6.164, 13.133], [6.823, 5.212, 9.818], [5.143, 8.292, 11.794], [4.25, 2.339, 12.589], [2.783, 4.258, 9.606], [3.755, 1.07, 13.458], [2.347, 10.496, 7.21], [6.018, 4.11, 10.698], [4.578, 6.407, 7.689], [9.184, 3.686, 9.94], [10.413, 3.58, 10.976], [6.316, 6.622, 10.378], [8.088, 2.6, 10.562], [7.896, 7.128, 7.857], [5.435, 1.147, 6.621], [3.135, 2.264, 6.113], [9.962, 4.317, 6.901], [10.481, 8.538, 11.478], [4.354, 2.448, 8.515], [2.32, 7.533, 7.599], [6.473, 6.124, 5.931], [8.878, 5.3, 6.178], [1.109, 0.936, 5.094], [8.675, 10.105, 12.433], [0.96, 6.769, 8.074], [9.624, 3.639, 8.348], [4.681, 8.892, 6.824], [5.628, 5.337, 7.081], [1.877, 1.829, 9.072], [3.78, 10.468, 5.015], [7.875, 7.721, 12.134], [5.878, 2.121, 12.333], [1.038, 9.9, 9.458], [5.863, 5.623, 21.975], [7.118, 2.121, 23.556], [8.808, 3.945, 18.642], [6.246, 2.206, 19.837], [8.586, 5.625, 22.161], [5.864, 2.121, 21.974], [5.826, 0.372, 23.931], [3.464, 7.386, 18.527], [5.824, 7.378, 23.93], [10.09, 0.366, 20.302], [2.27, 2.018, 18.201], [1.718, 7.334, 20.088], [0.571, 3.873, 23.922], [9.702, 7.373, 22.449], [7.397, 3.914, 20.197], [7.439, 0.557, 20.015], [10.082, 3.857, 20.356], [3.54, 0.314, 18.567], [3.208, 10.069, 14.641], [7.12, 9.12, 23.556], [8.973, 1.817, 14.403], [3.338, 2.124, 22.17], [5.866, 9.118, 21.972], [9.701, 3.873, 22.448], [0.572, 0.372, 23.923], [7.303, 7.513, 20.212], [8.588, 9.122, 22.162], [3.991, 3.842, 16.54], [4.879, 1.98, 18.265], [4.45, 7.376, 22.46], [7.919, 8.341, 15.668], [8.268, 7.371, 23.979], [3.013, 3.873, 23.982], [1.09, 0.455, 14.228], [5.825, 3.875, 23.931], [2.616, 5.506, 18.418], [8.265, 3.873, 23.974], [1.863, 9.122, 23.556], [4.812, 9.0, 14.452], [0.571, 7.373, 23.923], [7.34, 2.489, 17.991], [9.706, 0.438, 16.574], [1.067, 5.425, 19.871], [9.977, 8.948, 18.612], [0.875, 2.059, 19.861], [0.614, 5.617, 21.966], [6.797, 0.48, 15.582], [1.864, 5.621, 23.555], [7.12, 5.623, 23.556], [9.952, 2.183, 18.452], [7.39, 5.548, 18.139], [4.825, 0.426, 20.29], [9.701, 0.374, 22.45], [3.336, 9.126, 22.17], [3.012, 0.374, 23.985], [3.336, 5.625, 22.169], [0.611, 2.121, 21.968], [8.267, 0.372, 23.977], [4.452, 0.374, 22.461], [4.832, 3.93, 20.054], [0.978, 9.205, 19.826], [8.98, 0.194, 18.439], [6.386, 9.287, 19.867], [4.452, 3.875, 22.459], [4.856, 9.087, 18.515], [3.468, 3.631, 18.535], [2.28, 8.29, 14.664], [0.613, 9.118, 21.968], [8.584, 2.122, 22.162], [1.865, 2.122, 23.554], [3.01, 7.373, 23.983], [6.424, 5.783, 19.905], [4.675, 6.996, 20.096], [4.103, 8.501, 9.319], [1.351, 7.408, 15.107], [5.874, 8.942, 16.31], [0.062, 7.833, 15.34], [9.089, 6.581, 16.549], [1.155, 1.098, 13.008], [9.074, 10.048, 14.661], [2.126, 0.375, 20.083], [3.857, 5.4, 14.951], [7.364, 9.495, 18.086], [10.377, 4.326, 13.761], [3.928, 0.19, 16.43], [6.134, 4.362, 15.017], [5.971, 2.346, 16.171], [1.258, 2.474, 13.035], [10.103, 5.691, 18.594], [2.108, 3.696, 20.115], [1.757, 6.094, 15.358], [3.957, 3.696, 13.452], [10.47, 2.756, 15.41], [2.351, 9.088, 18.262], [1.166, 6.286, 9.627]]}, "structure_after_r2SCAN": {"cell_angstrom": [10.5, 10.5, 29.0], "elements": "O O Si O O O O O O O Si O O O Si Si O O Si Si O O Si Si O O Si O Si Si O Si Si Si Si Si O Si Si O Si O Si O O O O O Si O O O O O O Si O O O O O O O Si O O Si O O O O O O Hf Hf Hf O O O Hf O O O O O Hf O O O Hf Hf Hf O O O Hf O O O O O Hf O O O O O O O Hf O O O O Hf O Hf O O Hf Hf O O O Hf O O O O O Hf O Hf Hf Hf Hf O Hf O O O Hf O Hf O O B Th O Th B Th O Th O O O O Th O O O O O Th O O", "tags": "10100010110100101111011010000011100011111111101011110000100000100001011122112221211122111112122221211212212122121111121221112222222111121112222111111111111111111111111", "positions_angstrom": [[8.435, 8.904, 9.839], [10.096, 2.97, 5.939], [1.124, 9.591, 11.029], [10.276, 7.886, 8.062], [8.275, 9.634, 7.419], [0.673, 5.413, 7.18], [8.46, 5.128, 10.105], [6.567, 9.819, 5.274], [3.473, 6.504, 10.821], [1.048, 0.525, 11.768], [7.968, 6.648, 6.288], [9.333, 4.036, 16.218], [10.433, 0.871, 7.483], [6.603, 4.826, 8.28], [6.343, 7.261, 11.816], [10.237, 1.318, 5.928], [7.687, 3.882, 12.672], [8.387, 5.945, 14.126], [7.008, 3.027, 11.468], [2.263, 5.483, 10.496], [8.426, 7.992, 5.432], [3.584, 2.223, 11.037], [7.188, 5.047, 13.667], [3.906, 7.888, 7.838], [1.802, 5.014, 11.979], [9.047, 0.356, 5.304], [1.273, 0.52, 8.314], [5.052, 3.951, 6.458], [8.095, 9.594, 5.806], [8.754, 8.41, 8.37], [4.672, 6.923, 16.505], [3.798, 8.084, 10.805], [3.148, 2.681, 9.564], [2.573, 0.771, 5.774], [4.541, 2.48, 6.909], [5.128, 10.182, 5.939], [2.562, 8.94, 11.412], [0.705, 3.911, 12.486], [8.785, 8.944, 11.407], [6.048, 6.104, 12.975], [6.864, 5.22, 9.8], [5.104, 8.299, 11.729], [4.393, 2.328, 12.44], [2.765, 4.252, 9.591], [3.982, 1.069, 13.353], [2.347, 10.496, 7.21], [6.076, 4.091, 10.661], [4.578, 6.407, 7.689], [9.25, 3.706, 9.946], [10.42, 3.632, 11.068], [6.349, 6.643, 10.316], [8.167, 2.555, 10.419], [7.896, 7.128, 7.857], [5.435, 1.147, 6.621], [3.135, 2.264, 6.113], [9.962, 4.317, 6.901], [10.411, 8.614, 11.504], [4.354, 2.448, 8.515], [2.32, 7.533, 7.599], [6.473, 6.124, 5.931], [8.878, 5.3, 6.178], [1.109, 0.936, 5.094], [8.567, 10.26, 12.249], [0.96, 6.769, 8.074], [9.624, 3.639, 8.348], [4.681, 8.892, 6.824], [5.628, 5.337, 7.081], [1.853, 1.841, 9.057], [3.78, 10.468, 5.015], [7.822, 7.822, 12.113], [5.984, 1.985, 12.127], [1.016, 9.895, 9.444], [6.13, 5.666, 21.61], [7.384, 2.164, 23.191], [8.998, 4.014, 18.266], [6.528, 2.213, 19.509], [8.853, 5.668, 21.796], [6.13, 2.164, 21.609], [6.092, 0.415, 23.566], [3.687, 7.427, 18.228], [6.091, 7.421, 23.565], [10.346, 0.491, 19.955], [2.531, 2.055, 17.823], [1.915, 7.378, 19.672], [0.838, 3.916, 23.558], [9.969, 7.416, 22.084], [7.645, 3.918, 19.867], [7.704, 0.568, 19.827], [10.319, 3.929, 19.983], [3.818, 0.335, 18.225], [3.563, 9.982, 14.411], [7.387, 9.163, 23.191], [9.426, 1.744, 14.143], [3.605, 2.167, 21.805], [6.133, 9.161, 21.608], [9.967, 3.916, 22.083], [0.838, 0.416, 23.558], [7.527, 7.533, 19.833], [8.854, 9.165, 21.797], [4.147, 3.863, 16.218], [5.148, 2.039, 17.93], [4.717, 7.419, 22.096], [8.382, 8.223, 15.544], [8.534, 7.414, 23.614], [3.279, 3.916, 23.618], [1.464, 0.42, 14.126], [6.091, 3.918, 23.566], [2.881, 5.539, 18.09], [8.532, 3.916, 23.61], [2.129, 9.165, 23.191], [5.224, 9.015, 14.226], [0.837, 7.416, 23.558], [7.671, 2.317, 17.71], [10.001, 0.456, 16.311], [1.293, 5.454, 19.463], [10.177, 9.08, 18.327], [1.155, 2.12, 19.496], [0.88, 5.66, 21.602], [7.133, 0.404, 15.318], [2.131, 5.664, 23.19], [7.386, 5.666, 23.191], [10.298, 2.295, 18.021], [7.603, 5.511, 17.826], [5.081, 0.458, 19.93], [9.968, 0.417, 22.085], [3.602, 9.169, 21.805], [3.278, 0.417, 23.62], [3.603, 5.668, 21.804], [0.877, 2.164, 21.603], [8.534, 0.415, 23.613], [4.718, 0.417, 22.096], [5.094, 3.976, 19.722], [1.213, 9.273, 19.45], [9.181, 0.336, 18.163], [6.64, 9.315, 19.548], [4.719, 3.919, 22.094], [5.106, 9.069, 18.19], [3.732, 3.664, 18.206], [2.813, 8.041, 14.287], [0.879, 9.161, 21.603], [8.85, 2.165, 21.797], [2.131, 2.166, 23.19], [3.277, 7.416, 23.618], [6.648, 5.786, 19.546], [4.886, 7.04, 19.796], [4.079, 8.557, 9.293], [1.663, 7.48, 14.734], [6.303, 8.789, 16.065], [0.433, 8.076, 14.699], [9.753, 6.295, 15.75], [1.349, 1.125, 12.947], [9.338, 10.024, 14.378], [2.384, 0.433, 19.716], [4.047, 5.474, 14.743], [7.566, 9.68, 17.785], [10.641, 4.378, 13.901], [4.278, 0.211, 16.14], [6.338, 4.405, 14.89], [6.195, 2.233, 15.836], [1.442, 2.502, 13.0], [10.432, 5.61, 18.044], [2.363, 3.746, 19.771], [1.752, 6.211, 15.297], [4.184, 3.705, 13.265], [10.791, 2.515, 15.467], [2.596, 9.143, 17.886], [1.143, 6.282, 9.63]]}, "run_times": ["melt and quench of 2 cells with the learned potential PET-MAD, 64 runs (167 atoms): 2,367 to 5,486 s each on 4 vCPUs (AMD EPYC, Intel Xeon).", "r²SCAN relaxation, 128 runs (167 atoms): 151 to 1,305 s each on 16 vCPUs (AMD EPYC, Intel Xeon).", "HSE06 single point, 4 runs (167 atoms): 779 to 1,494 s each on 16 vCPUs (AMD EPYC, Intel Xeon)."]}